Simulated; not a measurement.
{"formula": "ZnBeS2", "space_group": "P-4m2", "property": "Seebeck coefficient against doping and temperature", "of": {"carriers": "holes"}, "method": {"name": "Boltzmann equation at a constant relaxation time, on HSE06's bands with spin–orbit coupling, as our own script fitted them to its levels and r²SCAN's", "program": "The DFT code and BoltzTraP2 26.3.1", "known_error": "In our only tests with gaps over 1 eV in r²SCAN, on three oxides and TiCoSb, whose gaps reach 2.2 eV, it fell short of all 14 measured coefficients, typically by a third."}, "notes": ["BoltzTraP2 interpolated the bands from 217 k-points that symmetry leaves distinct, and misses further points near the edges by about 1 meV.", "Each mass is that of one parabolic band with as many holes and the same conductivity or Seebeck coefficient.", "The values without an axis are for grains of all orientations side by side.", "While one sign of carrier conducts, the coefficient depends on how the relaxation time changes with energy, and not on its length. The second set of values has scattering in proportion to the density of states, which in doped crystals missed measurements by more, nearly always falling short, and sometimes had the wrong sign.", "Doping only moves the Fermi level in the static crystal's bands, which is crude at 10²¹ per cm³. Phonon drag and polarons are left out, and whether the crystal can be so doped or so heated isn't calculated.", "The remaining notes are on the crystal's structure and ground state.", "The gap in r²SCAN is typically 20 to 30% too narrow, by our tests."], "caution": "Some of these results are doubtful; see the notes after them.", "structure": {"cell": {"a": 3.608, "c": 5.189}, "sites": [["Zn", "1a", 0, 0, 0], ["Be", "1c", 0.5, 0.5, 0.5], ["S", "2g", 0, 0.5, 0.2772]], "relaxed_in": "r²SCAN", "starting_structure": "a calculated one from the Open Quantum Materials Database"}, "values": {"net_doping_per_cm3": [1e+18, 1e+19, 1e+20, 1e+21], "seebeck_coefficient_microvolt_per_K": {"300 K": [517, 324, 155, 53], "600 K": [631, 434, 245, 105], "900 K": [702, 504, 311, 150]}, "seebeck_coefficient_with_scattering_by_density_of_states_microvolt_per_K": {"300 K": [405, 221, 94, 18], "600 K": [539, 343, 166, 47], "900 K": [609, 412, 223, 77]}, "seebeck_coefficient_by_axis_microvolt_per_K": {"a": {"300 K": [519, 327, 157, 52], "600 K": [632, 435, 245, 103], "900 K": [701, 503, 310, 149]}, "c": {"300 K": [512, 318, 150, 57], "600 K": [629, 432, 244, 110], "900 K": [703, 505, 312, 153]}}, "conductivity_over_relaxation_time_1e18_per_ohm_m_s": {"300 K": [0.04, 0.4, 3.9, 32], "600 K": [0.037, 0.37, 3.6, 31], "900 K": [0.034, 0.34, 3.4, 31]}, "conductivity_over_relaxation_time_by_axis_1e18_per_ohm_m_s": {"a": {"300 K": [0.041, 0.41, 4.1, 33], "600 K": [0.039, 0.38, 3.8, 33], "900 K": [0.036, 0.36, 3.5, 32]}, "c": {"300 K": [0.038, 0.38, 3.6, 29], "600 K": [0.034, 0.34, 3.3, 29], "900 K": [0.031, 0.31, 3.1, 28]}}, "fermi_level_below_the_valence_band_top_eV": {"300 K": [-0.08, -0.01, 0.07, 0.24], "600 K": [-0.23, -0.11, 0.02, 0.23], "900 K": [-0.41, -0.23, -0.04, 0.2]}, "conductivity_mass_in_electron_masses": {"300 K": [0.7, 0.7, 0.72, 0.89], "600 K": [0.76, 0.77, 0.78, 0.9], "900 K": [0.83, 0.83, 0.84, 0.92]}, "seebeck_mass_in_electron_masses": {"300 K": [1.2, 1.2, 1.4, 1.8], "600 K": [1.4, 1.5, 1.5, 1.9], "900 K": [1.7, 1.7, 1.7, 2.0]}, "highest_power_factor_over_relaxation_time_1e10_W_per_m_K2_s": {"300 K": 9.7, "600 K": 34, "900 K": 69}, "doping_at_that_power_factor_per_cm3": {"300 K": 2e+20, "600 K": 1e+21, "900 K": 1e+21}, "seebeck_coefficient_at_that_power_factor_microvolt_per_K": {"300 K": 128, "600 K": 105, "900 K": 150}, "gap_of_these_bands_eV": 4.08}, "ground_state": {"method": "r²SCAN", "program": "dft", "energy_above_hull_meV_per_atom": 32, "magnetic_order": "none"}, "notes_on_the_results": {"notes": ["The bands are r²SCAN's, corrected by a fit to HSE06's own levels at 64 k-points. Near the edges the fit misses a point that is left out of it by about 2 meV, on average.", "The bands have a gap of 4.08 eV, against a gap of 3.49 eV in r²SCAN with spin–orbit coupling.", "Within 0.3 eV of their top, the valence bands have maxima at Γ (one valley) and at Γ (one valley, 0.05 eV lower).", "The highest power factor is sought among the dopings of 10¹⁷ to 10²¹ per cm³ that give the coefficient the carriers' own sign, and leave the Fermi level within 0.5 eV of the gap. At 600 and 900 K it is still rising at one of those limits."]}, "run_times": {"this_property": ["r²SCAN+SOC single point with band energies, 5 runs (4 atoms, 150 k-points): from 10 s (bands at 3 k-points) to 24 s (bands at 80 k-points) on 4 vCPUs (Intel Xeon), summing to 87 s.", "Gaussian-process model of a hybrid's correction to the bands, 3 runs: 1 s each on 4 vCPUs (AMD EPYC), summing to 3 s.", "HSE06+SOC single point with band energies, 2 runs (4 atoms, 72 k-points, light settings): 31 s (bands at 28 k-points) and 33 s (bands at 20 k-points) on 16 vCPUs (Intel Xeon).", "BoltzTraP2, band interpolation and Boltzmann transport (4 atoms, 12 bands, 217 irreducible k-points): 5 s on 4 vCPUs (AMD EPYC).", "BoltzTraP2, band interpolation and search for valleys (4 atoms, 12 bands, 217 irreducible k-points): 3 s on 4 vCPUs (AMD EPYC).", "Together these used 24 vCPU-minutes."]}}